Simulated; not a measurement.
{"formula": "K3LiZn2F9", "space_group": "P-3m1", "property": "orbital make-up of the electronic states", "method": {"name": "r²SCAN, with Löwdin's projections of the states", "program": "our DFT code", "known_error": "In our tests on 61 crystals, our DFT code and VASP agreed within 0.05 eV on a centre and 1 point on a share nine times in ten, but another choice of orbitals often changes a share by 10 to 60% of itself, and typically moves a centre by 0.1 eV, or by 0.3 for an early metal's d and 0.7 for a metal's p."}, "notes": ["Our DFT code projects the states on free atoms' orbitals, made orthogonal by Löwdin's method, and our own script averages over energy, so counts and shares are approximate.", "A shell's centre is the mean energy of the middle 80% of its filled states, over all its element's atoms, and its marks are the means around their 10% and 90% points. Its count includes its share of the bonds, so a formally empty shell has one too.", "What a shell has below the lowest energy that is counted, as in the 2s bands of N, O and F, is left out, so its count can be short.", "In our tests against measurement (in arXiv:1505.05245 and arXiv:2007.11150), r²SCAN put the d states of Zn and Cd 1.6 to 3.2 eV too high.", "Energies are from the Fermi level, and states are counted down to −12 eV, or −17 for K 3p and Zn 3d. A shell may have gaps between its marks, so its centre is a mean and needn't be a level. Weight in a distant band can pull a mark far out, and the centre too.", "Densities of states are of both spins, and are converged to about 5%, except beside narrow peaks and in dips. Those at the Fermi level are averaged over about 0.1 eV, so beside a steep edge they take in its tail.", "The empty d shell of K isn't projected on, though those of Ca, Sr and Ba are. So the other atoms' figures take in part of that weight, and can read up to about a fifth higher than they would beside one of those three.", "The rest of the states lies in shells that aren't named, such as most elements' outer s, or in no orbital, as between the atoms. Most metals' empty p shells aren't projected on, so their neighbours' counts and shares take in part of that weight.", "The remaining notes are on the crystal's structure and ground state.", "Without a U, r²SCAN can turn an insulating oxide or halide with moments into a metal.", "r²SCAN can give a metal moments that are too large, or that the real one lacks, and can choose the wrong order."], "caution": "The crystal's structure or ground state is in some doubt; see the notes after the results.", "structure": {"cell": {"a": 5.632, "c": 6.935}, "sites": [["K", "1a", 0, 0, 0], ["K", "2d", "1/3", "2/3", 0.3461], ["Li", "1b", 0, 0, 0.5], ["Zn", "2d", "1/3", "2/3", 0.8289], ["F", "3e", 0.5, 0, 0], ["F", "6i", 0.1681, 0.8319, 0.6741]], "relaxed_in": "r²SCAN", "starting_structure": "a calculated one from the Alexandria database"}, "values": {"filled_shells": {"K 3p": {"electrons_per_atom": 6.0, "centre_eV": -9.9, "lower_mark_eV": -10.0, "upper_mark_eV": -9.8}, "Zn 3d": {"electrons_per_atom": 9.8, "centre_eV": -4.07, "lower_mark_eV": -5.3, "upper_mark_eV": -1.4}, "F 2p": {"electrons_per_atom": 5.8, "centre_eV": -1.99, "lower_mark_eV": -4.5, "upper_mark_eV": -0.8}}, "states_at_the_fermi_level_per_eV_per_atom": 0.19, "mean_states_per_eV_per_atom_in_ranges_from_the_fermi_level": {"−1.5 to 0 eV": 1.02, "−0.3 to 0 eV": 0.18, "0 to 0.3 eV": 0.22, "0 to 1.5 eV": 0.044}, "shares_at_the_fermi_level_percent": {"F 2p": 69, "Zn 3d": 30, "the rest": 1}, "states_at_the_fermi_level_per_eV_per_atom_of_its_element": {"Zn 3d": 0.42, "F 2p": 0.21}}, "ground_state": {"method": "r²SCAN", "program": "our DFT code", "energy_above_hull_meV_per_atom": 0, "magnetic_order": "ferromagnetic", "kind_of_order_is_decided_in_this_method": false}, "notes_on_the_results": {"notes": ["Within 1.5 eV of the Fermi level the density of states, per eV and atom and averaged over about 0.1 eV, is highest (1.96) at −1.30 eV. It stays above half of that from −2.33 to −0.73 eV, which reaches beyond those 1.5 eV. Within 1.5 eV of the Fermi level it is lowest (0.000) at the upper end of that range.", "The remaining notes are on the crystal's structure and ground state.", "The magnetic order is undecided, since the lowest states are too close to rank with confidence.", "The Zn ions lie on a symmetry axis and, by a rough count from the net moment, may have their d level partly filled, and no run started from a Jahn–Teller distortion that alternates from ion to ion. So r²SCAN could have missed a gap that needs such a distortion, or an order of the orbitals or charges.", "The ground state's Fermi level lies about 0.2 eV below a gap of about 6.2 eV, with 1 hole between them for every 15 atoms."]}, "run_times": {"this_property": ["Our DFT code, r²SCAN single point with density of states (15 atoms, 245 k-points, 1,960-point k-mesh for the density of states, spin-polarised): 32 s on 16 vCPUs (AMD EPYC)."]}}